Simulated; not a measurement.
{"formula": "SrPdF4", "space_group": "I4/mcm", "property": "elastic stiffness", "method": {"name": "r²SCAN, from the stresses under strains of about 1% with the atoms relaxed, at 0 K", "program": "dft", "known_error": "In our tests of r²SCAN on semiconductors and insulators without moments, the bulk modulus was typically 6% from the measured one (167 crystals), and the shear modulus 4%, mostly too high (57)."}, "notes": ["The constants are the independent ones, in Voigt's notation, with x along a and y in the plane of a and b.", "The first three moduli are a polycrystal's, as Hill's means of Reuss's and Voigt's bounds, and they give the sound speeds and the Debye temperature. The hydrostatic bulk modulus is a single crystal's, in the limit of zero pressure. The minimum conductivity is Cahill's estimate of what vibrations alone would carry in the same solid fully disordered, at high temperature, and isn't the crystal's.", "An elastically stable crystal can still have unstable vibrations.", "The remaining notes are on the crystal's structure and ground state.", "In our tests on compounds of Rh, Ir, Pd, Pt or Au with oxygen or a halogen, the gap in r²SCAN was typically 30 to 50% narrower than HSE06's, which may itself be too wide."], "values": {"bulk_modulus_GPa": 73.3, "shear_modulus_GPa": 24.1, "young_modulus_GPa": 65.1, "poisson_ratio": 0.35, "elastically_stable": true, "elastic_constants_GPa": {"C11": 89.5, "C12": 63.8, "C13": 59.7, "C33": 118, "C44": 28.1, "C66": 33.1}, "density_g_per_cm3": 4.95, "hydrostatic_bulk_modulus_GPa": 72.8, "bulk_modulus_bounds_GPa": [72.8, 73.7], "shear_modulus_bounds_GPa": [22.7, 25.4], "universal_anisotropy_index": 0.6, "bulk_over_shear_modulus": 3.04, "young_moduli_along_x_y_z_GPa": [40.3, 40.3, 71.3], "linear_compressibilities_along_x_y_z_per_TPa": [5.32, 5.32, 3.1], "longitudinal_sound_speed_km_per_s": 4.61, "transverse_sound_speed_km_per_s": 2.21, "mean_sound_speed_km_per_s": 2.48, "debye_temperature_K": 299, "minimum_lattice_thermal_conductivity_W_per_m_K": 0.82}, "measured": ["Measured: density 4.97 g/cm³ (KBrF4 type, pycnometry).", "Measured: density 5 g/cm³ (KBrF4 type, X-ray)."], "structure": {"cell": {"a": 5.826, "c": 10.68}, "sites": [["Sr", "4a", 0, 0, 0.25], ["Pd", "4d", 0, 0.5, 0], ["F", "16l", 0.1699, 0.6699, 0.1318]], "relaxed_in": "r²SCAN", "starting_structure": "a calculated one from the Materials Project"}, "ground_state": {"method": "r²SCAN", "program": "dft", "energy_above_hull_meV_per_atom": 0, "magnetic_order": "none"}, "run_times": {"this_property": ["r²SCAN relaxation in a fixed cell for the elastic constants, 4 runs (12 atoms, 5×5×5 k-mesh): from 8 s to 43 s (both of those: 4 steps) on 16 vCPUs, summing to 68 s.", "r²SCAN relaxation in a fixed cell for the elastic constants (12 atoms, 5×5×5 k-mesh, 1 step): 10 s on 4 vCPUs (AMD EPYC).", "Together these used 19 vCPU-minutes."]}}